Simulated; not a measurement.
{"formula": "TiV2Se6", "space_group": "C2/m", "property": "one free layer's structure and bands, and the energy to peel it off the crystal", "method": {"name": "r²SCAN+rVV10", "program": "dft", "known_error": "Layers with moments or a Hubbard U are all but untested against measurement, and in our tests of r²SCAN+rVV10 on others its exfoliation energies lay within the wide scatter of measurements for three crystals and 35% under the one measurement for a fourth, and of gapless layers only graphene has been compared, whose work function it put 0.3 eV too low."}, "notes": ["The layer's values leave out spin–orbit coupling.", "The free layer keeps the order of spins that it has within the crystal, and no other was tried.", "r²SCAN can give a metal moments that the real one lacks, so the layer's may be false, and so may the bands that it has with them.", "The shortest contact between the crystal's layers is Se–Se.", "The layer was relaxed with about 14 Å of vacuum between its images, keeping its symmetry, and wasn't tested for distortions or unstable vibrations. Its cell is converged to about 0.3% by its stress, with any steps made between relaxations in fixed cells.", "The space group and the ground state are the bulk crystal's, as are the sizes of the errors in the later notes, though their warnings about the method hold for the layer too.", "The remaining notes are on the crystal's structure and ground state.", "Without a U, r²SCAN+rVV10 can turn an insulating sulfide or selenide with moments into a metal, as r²SCAN did GaV₄S₈ in our tests, though most such metals had no gap in HSE06 either.", "r²SCAN+rVV10 can give a metal moments that are too large, or that the real one lacks, and can choose the wrong order."], "caution": "Some of these results are doubtful; see the notes after them.", "values": {"exfoliation_energy_meV_per_Å2": 20.6, "exfoliation_energy_meV_per_atom": 70, "exfoliation_energy_from_a_better_stacking_meV_per_Å2": 22.4, "layer_band_gap_eV": 0.0, "layer_states_at_fermi_level_per_eV_per_atom": 0.26, "layer_work_function_eV": 5.52, "layer_magnetic_order": "ferromagnetic", "layer_net_moment_μB_per_formula_unit": 2.32, "layer_thickness_between_outermost_nuclei_Å": 3.15, "layer_strain_when_freed_percent": 0.0, "layer_spacing_in_the_crystal_Å": 6.32, "shortest_contact_between_layers_Å": 3.75}, "structure": {"free_layer": {"layer_group_in_its_standard_setting": "c2/m11", "cell": {"a": 3.425, "b": 9.099, "gamma": 100.85}, "columns": ["element", "x", "y", "height_Å", "moment_within_its_sphere_μB"], "atoms": [["Ti", 0.0, 0.0, 0.0, 0.08], ["V", 0.3279, 0.6558, -0.027, 1.26], ["V", 0.6721, 0.3442, 0.027, 1.26], ["Se", 0.2213, 0.4426, -1.573, -0.11], ["Se", 0.5576, 0.1151, -1.54, -0.06], ["Se", 0.8863, 0.7727, -1.527, -0.09], ["Se", 0.1137, 0.2273, 1.527, -0.09], ["Se", 0.4424, 0.8849, 1.54, -0.06], ["Se", 0.7787, 0.5574, 1.573, -0.11]], "relaxed_in": "r²SCAN+rVV10"}, "bulk_crystal": {"cell": {"a": 16.113, "b": 3.425, "c": 7.45, "beta": 109.75}, "sites": [["Ti", "2a", 0, 0, 0], ["V", "4i", 0.3269, 0, 0.6583], ["Se", "4i", 0.167, 0, 0.0923], ["Se", "4i", 0.1664, 0, 0.5814], ["Se", "4i", 0.4959, 0, 0.7489]], "relaxed_in": "r²SCAN+rVV10", "starting_structure": "a calculated one from the Alexandria database"}}, "ground_state": {"method": "r²SCAN+rVV10", "program": "dft", "energy_above_hull_meV_per_atom": 15, "magnetic_order": "ferromagnetic", "kind_of_order_is_decided_in_this_method": false}, "notes_on_the_results": {"notes": ["By an estimate from runs of rigid layers, the crystal would gain 1.8 meV/Å² by sliding its layers to another stacking.", "The remaining notes are on the crystal's structure and ground state.", "The magnetic order is undecided, since the lowest states are too close to rank with confidence."]}, "run_times": {"this_property": ["r²SCAN+rVV10 single point, 10 runs (9 atoms, spin-polarised): from 19 s (96 k-points, cell with vacuum) to 81 s (1,056 k-points) on 16 vCPUs (AMD EPYC), summing to 11 min.", "r²SCAN+rVV10 relaxation in a fixed cell, 3 runs (9 atoms, 96 k-points, spin-polarised, cell with vacuum, 5 steps): 36 to 37 s each on 16 vCPUs (AMD EPYC), summing to 1.8 min.", "r²SCAN+rVV10 single point with band energies (9 atoms, 96 k-points, bands at 114 k-points, spin-polarised, cell with vacuum): 32 s on 16 vCPUs (AMD EPYC).", "Together these used 3.5 vCPU-hours."]}}